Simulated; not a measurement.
{"formula": "AgAsSeS", "space_group": "Pm", "property": "electric field gradients and quadrupole couplings", "method": {"name": "r²SCAN", "program": "dft", "known_error": "In our tests on 74 crystals, 83 quadrupole couplings of various elements lay typically 10% from the measured ones, and within 25% four times in five, though small ones can be far off."}, "notes": ["The gradients are for atoms at rest. Vzz is the tensor's principal value of largest size. A coupling is the size of eQVzz/h, for the isotope's tabulated quadrupole moment Q (Stone, IAEA, INDC(NDS)-0833, 2021).", "The remaining notes are on the crystal's structure and ground state.", "r²SCAN puts Cu's and Ag's filled d levels too high, so such a compound's gap is typically 0.6 to 1.1 eV too narrow, and can close."], "caution": "Some of these results are doubtful; see the notes after them.", "values": {"sites": {"Ag": {"Vzz_1e21_V_per_m2": 3.32, "asymmetry": 0.81}, "As": {"Vzz_1e21_V_per_m2": -14.7, "asymmetry": 0.16, "Vzz_axis": "at 29° to its shortest bond (to S)", "isotope": "75As", "quadrupole_coupling_size_MHz": 111, "highest_NQR_line_MHz": 55.6}, "Se": {"Vzz_1e21_V_per_m2": -28.8, "asymmetry": 0.24}, "S": {"Vzz_1e21_V_per_m2": 13.8, "asymmetry": 0.09, "isotope": "33S", "quadrupole_coupling_size_MHz": 23.2, "highest_NQR_line_MHz": 11.6}}}, "structure": {"cell": {"a": 3.994, "b": 3.764, "c": 5.938, "beta": 94.25}, "sites": [["Ag", "1a", 0, 0, 0], ["As", "1b", 0.5032, 0.5, 0.538], ["Se", "1a", 0.0914, 0, 0.4492], ["S", "1b", 0.5257, 0.5, 0.9071]], "relaxed_in": "r²SCAN", "starting_structure": "a calculated one from the Alexandria database"}, "ground_state": {"method": "r²SCAN", "program": "dft", "energy_above_hull_meV_per_atom": 23, "magnetic_order": "none"}, "notes_on_the_results": {"notes": ["By Löwdin's projections, As's p orbital along the axis of Vzz holds 1.03 electrons, and the two across it 0.90 each on average. These counts move charge from anions to cations, so they compare only between sites with like neighbours, and to about 0.03 electron. In our tests an imbalance of under 0.2 electron followed the gradient poorly.", "At Ag, Se and S, a coarser mesh of k-points may change the gradient by up to a quarter, or by 0.04 × 10²¹ V/m² where it is small.", "Where the asymmetry is near 1, Vzz's sign and axis say little."]}, "run_times": {"this_property": ["r²SCAN single point with electric field gradients, 2 runs (4 atoms): 31 s (4,500 k-points) and 70 s (11,310 k-points) on 16 vCPUs (AMD EPYC).", "r²SCAN single point (4 atoms, 2,304 k-points): 17 s on 16 vCPUs (AMD EPYC).", "Together these used 31 vCPU-minutes."]}}